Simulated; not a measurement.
{"formula": "BaGeTeO6", "space_group": "P312", "property": "dielectric response", "method": {"name": "r²SCAN perturbation theory, at 0 K", "program": "dft", "known_error": "In our tests against measurements, in r²SCAN, electronic permittivities of main-group and closed-shell compounds were typically 4% too high (65 crystals), and static ones under 20 were 4% off (85, mostly measured at room temperature)."}, "notes": ["The indices and the reflectance, at normal incidence, hold well below the gap and above the vibrations, and the polarisability is by Clausius and Mossotti's relation. A single permittivity is a mean over directions, and the single index and the reflectance follow from the mean electronic permittivity. The principal indices are listed lowest first, and the birefringence is their spread.", "Tensors have x along a and y in the plane of a and b, and a Born tensor is that of the atom at its site's listed position, with a row for each direction of the field.", "The listed frequencies are harmonic, at Γ and transverse, with each degenerate set given once. Stability away from Γ wasn't calculated.", "The static permittivity is for a cell that keeps its shape, so it leaves out any part from a piezoelectric strain.", "The values leave out spin–orbit coupling.", "The remaining notes are on the crystal's structure and ground state.", "The gap in r²SCAN is typically 20 to 30% too narrow, by our tests."], "values": {"static_permittivity": 9.69, "electronic_permittivity": 3.24, "ionic_permittivity": 6.45, "refractive_index": 1.8, "principal_refractive_indices": [1.725, 1.838, 1.838], "birefringence": 0.113, "reflectance_below_the_gap": 0.082, "electronic_polarisability_Å3_per_formula_unit": 13.5, "static_permittivity_tensor": [[10.6, 0, 0], [0, 10.6, 0], [0, 0, 7.82]], "electronic_permittivity_tensor": [[3.38, 0, 0], [0, 3.38, 0], [0, 0, 2.98]], "born_charges_e": [{"site": "Ba", "mean": 2.85, "tensor": [[2.46, 0, 0], [0, 2.46, 0], [0, 0, 3.63]]}, {"site": "Ge", "mean": 3.73, "tensor": [[4.42, 0, 0], [0, 4.42, 0], [0, 0, 2.36]]}, {"site": "Te", "mean": 4.62, "tensor": [[5.24, 0, 0], [0, 5.24, 0], [0, 0, 3.39]]}, {"site": "O", "mean": -1.87, "tensor": [[-2.24, -0.36, -0.22], [-0.31, -1.8, 0.33], [-0.27, 0.36, -1.56]]}], "infrared_active_frequencies_cm-1": [93, 126, 180, 220, 284, 316, 348, 445, 520, 568, 586, 659, 705], "permittivity_that_each_adds": [1.93, 1.22, 0.0, 0.0, 0.03, 1.39, 0.08, 0.38, 1.01, 0.21, 0.0, 0.15, 0.04], "other_optical_frequencies_cm-1": [302, 656, 712], "highest_polar_longitudinal_frequency_cm-1": 734}, "structure": {"cell": {"a": 5.11, "c": 5.848}, "sites": [["Ba", "1a", 0, 0, 0], ["Ge", "1d", "1/3", "2/3", 0.5], ["Te", "1f", "2/3", "1/3", 0.5], ["O", "6l", 0.0039, 0.3885, 0.6856]], "relaxed_in": "r²SCAN", "starting_structure": "a calculated one, made by putting other elements into a structure from the Materials Project or the Crystallography Open Database and relaxing it with the learned potential PET-OMat"}, "ground_state": {"method": "r²SCAN", "program": "dft", "energy_above_hull_meV_per_atom": 0, "magnetic_order": "none"}, "notes_on_the_results": {"notes": ["Of the 6.45 that the ions add to the mean permittivity, 1.93 comes from the vibration at 93 cm⁻¹ (kinetic energy 68% Ba, 13% Te and 11% O), 1.39 from that at 316 cm⁻¹ (82% O and 11% Ge) and 1.22 from that at 126 cm⁻¹ (62% Ba and 23% O). The polar vibrations' mean frequency, weighted by what each adds and taken over inverse squares, is 141 cm⁻¹.", "The lowest optical vibration's kinetic energy is 68% Ba, 13% Te and 11% O, and the highest one's 100% O."]}, "run_times": {"this_property": ["r²SCAN DFPT Γ-point phonons, permittivity and Born charges with their ground state (9 atoms, 81 k-points, further k-points of its own for the field's response): 20 s on 16 vCPUs (AMD EPYC)."]}}